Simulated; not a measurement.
{"formula": "Sc5SiSe4", "space_group": "I4/m", "property": "plasma frequency and Fermi velocity", "method": {"name": "r²SCAN", "program": "The DFT code and BoltzTraP2 26.3.1", "known_error": "In our tests on 28 metals, its plasma frequencies missed the measured ones by 13% in the median and were mostly too high, most of all in the magnets Fe and FeSn, at 1.7 and 2.6 times the measured."}, "notes": ["BoltzTraP2 interpolated the bands from 1155 irreducible k-points. The sums over the Fermi surface are at 300 K, without spin–orbit coupling. The plasma frequency is Drude's, unscreened. All electrons are taken to have one mean free path λ, which isn't calculated. Correlations that make electrons heavier are left out."], "values": {"plasma_frequency_eV": 4.0, "rms_fermi_velocity_1e5_m_per_s": 5.04, "resistivity_times_mean_free_path_1e-16_ohm_m2": 16.4, "lowest_plasma_frequency_eV": 3.62, "highest_plasma_frequency_eV": 4.67, "resistivity_times_mean_free_path_along_best_axis_1e-16_ohm_m2": 13.2, "resistivity_times_mean_free_path_along_worst_axis_1e-16_ohm_m2": 18.7}, "structure": {"cell": {"a": 8.669, "c": 5.45}, "sites": [["Sc", "2a", 0, 0, 0], ["Sc", "8h", 0.2149, 0.4056, 0], ["Si", "2b", 0, 0, 0.5], ["Se", "8h", 0.0971, 0.6974, 0]], "relaxed_in": "r²SCAN", "starting_structure": "a calculated one from the Alexandria database"}, "ground_state": {"method": "r²SCAN", "program": "dft", "energy_above_hull_meV_per_atom": 4, "magnetic_order": "none"}, "notes_on_the_results": {"notes": ["The plasma frequency is 3.62 eV in the ab plane and 4.67 along c, with a root mean square of 4.00.", "The resistivity times λ is 18.7 × 10⁻¹⁶ Ω m² in the ab plane and 13.2 along c, with a harmonic mean of 16.4."]}, "run_times": {"this_property": ["r²SCAN single point with band energies (10 atoms, 256 k-points, bands at 56 k-points): 15 s on 4 vCPUs (AMD EPYC).", "r²SCAN single point with band energies, 6 runs (10 atoms, 256 k-points): from 9 s (bands at 168 k-points) to 28 s (bands at 1,155 k-points) on 16 vCPUs (AMD EPYC), summing to 1.8 min.", "BoltzTraP2, band interpolation and Boltzmann transport, 4 runs (10 atoms, 7 bands): from 5 s (56 irreducible k-points) to 11 s (1,155 irreducible k-points) on 4 vCPUs (AMD EPYC), summing to 29 s.", "Together these used 31 vCPU-minutes."]}}